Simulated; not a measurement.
{"material": "amorphous Si₈₀Al₁₂Ca₈ oxide", "nominal_atomic_percent": {"Al": 4.2, "Ca": 2.8, "O": 65.03, "Si": 27.97}, "how_its_cells_were_made": "The learned potential PET-MAD-S 1.6 cooled 6 melts of about 99 atoms (starting temperature 4100 to 4500 K) at 90 to 98 K/ps, with its pressure corrected to DFT's, to 45% of their starting temperature, and then to 300 K in a few ps. VASP, in r²SCAN+rVV10 without spin, then relaxed each glass's atoms and volume at 0 K. Springs kept the hot anions from pairing. So fast a quench leaves more disorder than a real glass has, and the composition may really crystallise or unmix.", "cell": "Number 1 of 6. One cell's values scatter about the glass's.", "atoms_in_the_cell": {"Al": 4, "Ca": 3, "O": 65, "Si": 28}, "structure": {"method": "A learned potential's quench, last relaxed in r²SCAN+rVV10 by our DFT code.", "cubic_cell_side_angstrom": 11.483, "positions_angstrom": {"Al": [[1.55, 8.91, 10.2], [4.21, 2.83, 5.7], [7.99, 8.98, 1.76], [5.62, 0.76, 3.81]], "Ca": [[7.21, 1.71, 6.23], [7.8, 6.63, 11.12], [4.45, 10.1, 1.72]], "O": [[5.01, 10.51, 10.65], [1.17, 5.15, 9.13], [11.39, 10.1, 6.83], [9.66, 8.24, 6.24], [3.82, 1.07, 9.52], [4.77, 9.22, 5.88], [4.89, 3.51, 9.08], [4.84, 2.36, 0.17], [8.96, 7.5, 8.67], [5.41, 2.2, 4.67], [4.91, 6.85, 6.92], [2.45, 2.35, 1.31], [9.59, 1.64, 10.8], [7.25, 2.38, 9.61], [7.09, 8.9, 9.81], [2.45, 2.67, 7.97], [3.51, 6.53, 4.74], [8.63, 5.85, 6.79], [2.93, 11.44, 0.37], [7.41, 1.59, 0.62], [7.57, 11.36, 10.22], [6.71, 9.73, 0.8], [2.32, 6.17, 7.02], [0.49, 10.78, 4.38], [4.06, 4.49, 1.42], [8.25, 9.82, 3.19], [9.14, 10.72, 5.5], [2.5, 10.48, 6.02], [7.31, 7.45, 2.2], [0.02, 9.42, 10.92], [9.89, 0.4, 3.26], [4.41, 10.98, 4.04], [0.93, 0.49, 2.14], [7.38, 5.03, 9.25], [4.28, 4.47, 6.2], [1.35, 7.77, 8.93], [2.36, 8.14, 0.12], [2.3, 6.85, 2.42], [5.47, 0.68, 2.07], [0.03, 7.45, 1.22], [7.06, 3.68, 7.38], [6.43, 5.3, 0.5], [9.66, 4.01, 8.31], [6.9, 8.51, 7.23], [2.57, 10.18, 9.59], [1.45, 5.58, 0.28], [2.73, 3.68, 10.65], [11.18, 6.43, 7.41], [10.98, 9.83, 2.06], [8.91, 10.01, 7.99], [2.83, 8.97, 3.93], [7.32, 0.51, 4.26], [0.71, 1.1, 11.06], [5.81, 5.53, 3.15], [6.46, 7.51, 4.8], [9.22, 8.54, 0.59], [9.31, 1.99, 6.69], [0.02, 3.56, 10.83], [4.79, 1.84, 7.14], [4.77, 7.88, 2.78], [11.11, 1.9, 8.75], [0.91, 0.94, 6.53], [2.53, 2.57, 5.35], [0.22, 3.36, 6.7], [6.24, 3.23, 2.2]], "Si": [[8.29, 4.69, 7.84], [11.1, 2.06, 10.34], [1.57, 7.02, 0.98], [7.94, 8.78, 8.42], [5.77, 8.0, 6.19], [6.6, 10.18, 10.74], [8.65, 11.12, 4.01], [10.42, 2.74, 7.52], [5.98, 1.96, 1.25], [6.47, 3.63, 8.96], [5.67, 4.7, 1.76], [6.16, 7.09, 3.26], [1.71, 0.99, 0.84], [3.52, 3.27, 0.52], [3.54, 11.19, 10.3], [10.82, 8.86, 0.76], [3.62, 9.94, 5.0], [0.95, 10.96, 5.93], [1.32, 4.51, 10.57], [1.56, 2.43, 6.6], [1.18, 6.42, 8.13], [9.81, 9.82, 6.63], [9.71, 6.98, 7.25], [8.02, 1.39, 10.65], [3.72, 5.94, 6.25], [3.3, 7.48, 3.48], [3.95, 2.27, 8.45], [11.3, 11.12, 2.96]]}}, "density": {"method": "The volume that VASP's r²SCAN+rVV10 gave after the learned potential's quench.", "known_error": "It was 4% from the measured density (root mean square) in 45 oxide glasses and dense films.", "g_per_cm3": 2.25}, "thermal_conductivity": {"method": "Calculated by the harmonic theory of Allen and Feldman, in r²SCAN+rVV10 without spin, by our plane-wave PAW DFT code. That relaxed the cell's atoms again at its volume, to 0.003 eV/Å, and found its force constants by perturbation theory, at 500 eV and Γ. They were interpolated to 4×4×4 wavevectors, with the long-ranged forces of the Born charges. A mode's diffusivity sums its couplings to the others by the heat flux, and we gave that sum's delta function a Gaussian's standard deviation of 1.5 meV, which is four spacings of the lower half of the modes. The modes have Bose–Einstein statistics, and the structure is frozen at every temperature. Anharmonicity, the long free paths of sound waves, any electrons' heat and a film's interfaces are left out.", "known_error": "It usually reads low, and it failed its check on films. For about 55 bulk oxide glasses at room temperature, it gave a median 0.8 of the measured value, and 0.65 to 1.1 for eight in ten. About a quarter of those were measured as diffusivities, which we multiplied by our own heat capacities. For 19 oxide and nitride films the median was 0.8 too, but that range was 0.5 to 1.6, and it predicted the changes between one laboratory's films no better than assuming none. In–Zn and In–Ga–Zn oxides read 0.45 to 0.75, and no oxide of Hf or Zr could be checked. Other temperatures are nearly unchecked, and the cold values can be much lower still, as Si₃N₄'s was at 100 K.", "at_300_k_w_per_m_k": 0.945, "along_x_y_and_z_at_300_k_w_per_m_k": [1.17, 0.898, 0.768], "by_temperature_w_per_m_k": {"100 K": 0.484, "150 K": 0.664, "200 K": 0.789, "250 K": 0.878, "300 K": 0.945, "400 K": 1.04, "500 K": 1.1, "600 K": 1.14}}, "dielectric_response": {"method": "Perturbation theory in r²SCAN+rVV10 by our DFT code, on a shifted 2×2×2 mesh, with the ions' part from the harmonic modes at Γ. One soft mode can dominate that part in a cell.", "known_error": "These weren't themselves checked against measurements. In 356 oxide cells both constants were a median 2% above those of a method in VASP, whose static constant erred by about 25% against measured oxides. That one was 1.6 to 1.8 times too high for five of nine films with much La or Zr, and only 0.4 to 0.6 of the four highest measured constants, those of Nb₂O₅, SrTa₂O₆, LaLuO₃ and a bismuth borate.", "electronic_dielectric_constant": 2.19, "static_dielectric_constant": 4.61, "mean_born_charges_e": {"Al": 2.56, "Ca": 2.35, "O": -1.63, "Si": 3.17}}, "run_times": ["r²SCAN+rVV10 relaxation, perturbation theory with a field and Allen–Feldman sums in our DFT code (100 atoms): 466 s on 16 vCPUs (AMD EPYC)."]}